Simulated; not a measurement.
{"material": "amorphous W₇₄B₂₆", "nominal_atomic_percent": {"B": 26.0, "W": 74.0}, "how_its_cells_were_made": "The learned potential PET-MAD-S 1.6 cooled 6 melts of about 100 atoms (starting temperature 4500 K) at 120 K/ps, with its pressure corrected to DFT's, to 45% of their starting temperature, and then to 300 K in a few ps. VASP, in r²SCAN at one k-point, without spin, then relaxed each glass's atoms and volume at 0 K. So fast a quench leaves more disorder than a real glass has, and the composition may really crystallise or unmix.", "cell": "Number 6 of 6. One cell's values scatter about the glass's.", "atoms_in_the_cell": {"B": 26, "W": 74}, "structure": {"method": "A learned potential's quench, relaxed in r²SCAN by VASP.", "cubic_cell_side_angstrom": 11.081, "positions_angstrom": {"B": [[3.69, 6.37, 9.78], [0.21, 2.05, 3.99], [1.57, 6.63, 1.18], [1.5, 2.58, 10.78], [2.58, 7.12, 2.63], [5.75, 8.51, 0.47], [3.11, 10.07, 2.34], [0.04, 10.67, 9.18], [9.96, 0.65, 6.74], [8.51, 5.15, 1.91], [0.14, 10.53, 7.46], [0.35, 5.07, 6.45], [3.02, 4.52, 4.38], [6.33, 8.27, 7.57], [3.81, 9.61, 8.94], [6.95, 4.27, 1.49], [0.45, 3.96, 7.88], [9.04, 7.28, 6.6], [6.46, 7.55, 3.94], [6.24, 10.93, 3.21], [8.44, 4.18, 7.18], [7.41, 9.61, 7.34], [6.99, 0.94, 9.22], [4.73, 3.22, 9.7], [4.75, 6.14, 6.22], [9.52, 5.67, 3.25]], "W": [[3.79, 10.69, 4.64], [4.82, 3.97, 5.62], [2.63, 6.22, 5.83], [4.32, 0.9, 2.25], [3.91, 7.15, 0.87], [8.0, 8.66, 0.08], [7.39, 3.2, 5.54], [8.39, 7.91, 8.61], [4.46, 6.32, 3.75], [6.88, 9.74, 4.98], [9.46, 9.54, 6.21], [9.37, 5.39, 5.43], [6.47, 2.51, 11.02], [8.63, 2.63, 8.9], [8.37, 5.53, 10.73], [1.62, 5.94, 8.28], [5.08, 8.98, 2.72], [2.17, 8.06, 9.96], [1.38, 0.19, 3.13], [1.37, 8.81, 1.53], [1.98, 0.39, 0.58], [9.0, 3.11, 0.73], [5.09, 3.61, 2.79], [9.38, 3.33, 3.38], [8.68, 7.63, 4.29], [10.75, 1.25, 10.63], [2.25, 8.69, 4.23], [2.63, 4.88, 2.26], [5.64, 2.26, 7.85], [6.83, 4.52, 8.77], [3.5, 2.78, 0.64], [8.26, 9.99, 2.54], [0.2, 7.39, 5.97], [3.85, 9.7, 0.14], [8.34, 0.47, 0.03], [10.92, 3.92, 10.01], [0.99, 0.53, 5.67], [7.23, 1.86, 2.56], [0.29, 1.7, 8.11], [6.17, 10.79, 0.91], [10.07, 0.83, 2.14], [8.99, 10.65, 8.76], [9.58, 7.51, 1.71], [10.82, 5.11, 1.45], [3.34, 1.33, 6.77], [6.24, 9.71, 9.42], [2.04, 3.55, 6.36], [7.12, 5.13, 3.79], [5.04, 10.42, 7.13], [6.88, 6.14, 6.72], [10.64, 9.46, 3.76], [0.81, 2.76, 1.79], [4.2, 7.64, 7.98], [2.14, 11.0, 8.85], [4.24, 4.92, 8.14], [10.15, 2.89, 6.12], [0.5, 6.82, 3.42], [9.81, 5.59, 8.1], [4.52, 0.84, 9.76], [10.83, 6.82, 10.48], [5.99, 6.99, 9.82], [4.78, 8.26, 5.49], [2.83, 2.32, 3.94], [9.05, 0.82, 4.63], [10.58, 9.59, 11.02], [7.59, 0.7, 6.85], [11.04, 8.51, 8.39], [2.29, 9.21, 6.91], [2.6, 2.95, 8.92], [5.09, 4.91, 0.08], [5.67, 1.35, 4.92], [2.16, 5.04, 10.77], [6.61, 6.7, 1.68], [0.66, 4.36, 4.21]]}}, "density": {"method": "The volume that VASP's r²SCAN gave after the learned potential's quench.", "known_error": "Against 31 measured amorphous metals it was 3% high on average, and its root-mean-square error in a change was 9%.", "g_per_cm3": 16.9}, "resistivity": {"method": "Calculated by the Kubo–Greenwood formula, in r²SCAN without spin, by our plane-wave PAW DFT code, at 500 eV on a shifted 3×3×3 mesh. The formula's delta function is broadened to a half-width of 0.1 eV at 1/e of its height. The conductivity is averaged over the axes. The structure is VASP's relaxed one, with no thermal motion, so the temperature enters only by the Fermi function. Spin–orbit coupling, localisation beyond the cell, and a real sample's impurities, voids and surfaces are left out.", "known_error": "It narrowly missed our bar on 93 measured amorphous metals with under 40% of Mn, Fe and Co. It was about 10% low on average, and the root-mean-square error of the logarithm was 26% (32% among films), against 53% for one constant. By a split made afterwards, the 71 that are based on transition metals give 21% against 28%, with 83% of clearly different pairs in the right order, where our bar is 85%. All ten that measure over 300 µΩ cm came out at 0.4 to 0.7 of that. Only one of the 93 held nitrogen, and none was a boride or phosphide of an early transition metal.", "at_300_k_microohm_cm": 157.0, "at_other_broadenings_microohm_cm": {"0.05 eV": 177.0, "0.2 eV": 155.0, "0.4 eV": 151.0}, "notes_on_the_results": {"cautions": ["Among the checked alloys that were calculated at 100 to 200 µΩ cm, one constant did as well as this method (22%), so a small difference from another such alloy may not be real."]}}, "density_of_states": {"method": "Our sums over the same levels, in r²SCAN without spin, by our plane-wave PAW DFT code, each broadened by exp(−x²/s²) with s = 0.15 eV, and counting both spins.", "known_error": "It wasn't checked against measurements. A measured Sommerfeld coefficient is larger than the bare one, by the electrons' coupling to vibrations and spins.", "at_the_fermi_level_per_ev_and_atom": 0.49}, "run_times": ["r²SCAN ground state and Kubo–Greenwood sums in our DFT code (100 atoms): 157 s on 16 vCPUs (AMD EPYC)."]}